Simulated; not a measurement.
{"formula": "CsRb2InP2", "space_group": "Ibam", "property": "band gap", "method": {"name": "HSE06, without phonons or spin–orbit coupling, but for the values that name the coupling", "program": "dft", "known_error": "In our tests on 150 semiconductors to which it gave 1 to 4 eV, HSE06 missed the measured gap by 0.3 eV on average, and was up to about 1 eV too narrow in ionic ones."}, "notes": ["Coordinates of k are in the reciprocal axes of the conventional cell."], "structure": {"cell": {"a": 8.314, "b": 14.567, "c": 7.001}, "sites": [["Cs", "4a", 0, 0, 0.25], ["Rb", "8j", 0.2027, 0.3196, 0], ["In", "4b", 0.5, 0, 0.25], ["P", "8j", 0.1724, 0.5944, 0]], "relaxed_in": "r²SCAN+rVV10", "starting_structure": "a calculated one from the Alexandria database"}, "values": {"band_gap_eV": 1.3, "gap_type": "direct", "valence_top_at": "Γ", "conduction_bottom_at": "Γ", "least_direct_gap_eV": 1.3, "band_gap_with_spin_orbit_eV": 1.3}, "ground_state": {"method": "r²SCAN+rVV10", "program": "dft", "energy_above_hull_meV_per_atom": 30, "band_gap_eV": 0.88, "magnetic_order": "none"}, "notes_on_the_results": {"notes": ["The valence bands are as high at a point near k = (0, 0.32, 0), to within 0.01 eV.", "Spin–orbit coupling doesn't change the gap in r²SCAN on this structure, and so is taken not to change HSE06's."]}, "run_times": {"this_property": ["HSE06 single point with band energies (12 atoms, 32 k-points, bands at 4 k-points): 31 s on 16 vCPUs (Intel Xeon).", "r²SCAN single point, 2 runs (12 atoms): 21 s (24 k-points) and 33 s (120 k-points) on 4 vCPUs (Intel Xeon).", "r²SCAN single point with band energies (12 atoms, 72 k-points, bands at 54 k-points): 21 s on 16 vCPUs (Intel Xeon).", "r²SCAN single point with band energies, 2 runs (12 atoms, 72 k-points): 25 s (bands at 11 k-points) and 33 s (bands at 7 k-points) on 4 vCPUs (Intel Xeon).", "r²SCAN+SOC single point with band energies (12 atoms, 32 k-points, with a search for the band edges over many further k-points): 22 s on 16 vCPUs (Intel Xeon).", "Together these used 27 vCPU-minutes.", "Of these, the runs added for a study of the band edges with spin–orbit coupling (methods run: r²SCAN, r²SCAN+SOC) used 19 vCPU-minutes.", "A calculation may also rest on runs that weren't added for it."]}}